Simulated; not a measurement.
{"formula": "Rb3TlMn2Br9", "space_group": "P-3m1", "property": "altermagnetism and spin splitting", "method": {"name": "r²SCAN+U+rVV10 (U = 1.7 eV on Mn)", "program": "dft", "known_error": "Its classing of a given order agreed with a second analysis for all 137 antiferromagnets in our tests, so it is as sure as the calculated order and structure."}, "notes": ["In the calculated order, spins are opposed in all of the Mn–Mn pairs at 5.35 Å and in none at 7.70 Å. The real crystal's pattern can be another.", "The values leave out spin–orbit coupling.", "The remaining notes are on the crystal's structure and ground state.", "r²SCAN+U+rVV10 can choose the wrong magnetic order, or give one to a crystal that really has none."], "caution": "The crystal's structure or ground state is in some doubt; see the notes after the results.", "structure": {"cell": {"a": 7.7, "c": 9.504}, "sites": [["Rb", "1a", 0, 0, 0], ["Rb", "2d", "1/3", "2/3", 0.3297], ["Tl", "1b", 0, 0, 0.5], ["Mn", "2d", "1/3", "2/3", 0.8433], ["Br", "3e", 0.5, 0, 0], ["Br", "6i", 0.1745, 0.8255, 0.6808]], "relaxed_in": "r²SCAN+U+rVV10 (U = 1.7 eV on Mn)", "starting_structure": "a calculated one from the Alexandria database"}, "values": {"is_altermagnet": false, "largest_spin_moment_within_a_sphere_μB": 4.44}, "ground_state": {"method": "r²SCAN+U+rVV10", "program": "dft", "energy_above_hull_meV_per_atom": 52, "magnetic_order": "antiferromagnetic"}, "notes_on_the_results": {"notes": ["It isn't an altermagnet, since a translation takes one spin's atoms to the other's, which makes the two spins' bands the same at every k-point. None of the orders that were searched is one.", "The remaining notes are on the crystal's structure and ground state.", "The crystal's relaxation moved far from the starting structure.", "The ground state's Fermi level lies about 1.0 eV below a gap of about 2.4 eV, with 2 holes between them for every 30 atoms.", "The crystal comes out as a metal with its U, which suits insulators: a U favours moments, and an order of charges or orbitals that would open a gap can be missed."]}}